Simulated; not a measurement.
{"formula": "CuAl6(PO4)4(OH)8·4H2O", "space_group": "P-1", "property": "band gap", "method": {"name": "HSE06, without phonons or spin–orbit coupling", "program": "dft", "known_error": "In our tests on nine magnetic oxides of copper, HSE06's gap was always wider than the measured one, by 1.4 eV on average."}, "notes": ["The least direct gap is taken within one spin.", "Excitations within a partly filled d shell can absorb light far below this gap.", "Coordinates of k are in the reciprocal axes of the conventional cell.", "The remaining notes are on the crystal's structure and ground state.", "r²SCAN can choose the wrong magnetic order, or give one to a crystal that really has none."], "caution": "The crystal's structure or ground state is in some doubt; see the notes after the results.", "values": {"band_gap_eV": 4.19, "gap_type": "indirect, but nearly direct", "valence_top_at": "zone-boundary point k = (0.5, 0.5, 0.5)", "conduction_bottom_at": "zone-boundary point k = (0.5, 0, 0)", "least_direct_gap_eV": 4.2, "least_direct_gap_at": "zone-boundary point k = (0.5, 0, 0.5)", "sizes_of_the_largest_moments_within_atomic_spheres_μB": {"Cu": 0.75}}, "structure": {"cell": {"a": 7.402, "b": 7.626, "c": 9.889, "alpha": 68.33, "beta": 69.67, "gamma": 65.17}, "sites": [["Cu", "1a", 0, 0, 0], ["Al", "2i", 0.2449, 0.5018, 0.2429], ["Al", "2i", 0.244, 0.8154, 0.7261], ["Al", "2i", 0.2866, 0.1748, 0.7516], ["H", "2i", 0.0132, 0.6577, 0.0832], ["H", "2i", 0.146, 0.1524, 0.1785], ["H", "2i", 0.1298, 0.9347, 0.2602], ["H", "2i", 0.1747, 0.1642, 0.5438], ["H", "2i", 0.3505, 0.8831, 0.4072], ["H", "2i", 0.3455, 0.8149, 0.9505], ["H", "2i", 0.4056, 0.084, 0.3317], ["H", "2i", 0.4298, 0.3006, 0.429], ["P", "2i", 0.1598, 0.6127, 0.5406], ["P", "2i", 0.3497, 0.3853, 0.9435], ["O", "2i", 0.012, 0.7208, 0.153], ["O", "2i", 0.062, 0.0689, 0.2027], ["O", "2i", 0.0657, 0.3649, 0.3869], ["O", "2i", 0.1983, 0.6561, 0.3703], ["O", "2i", 0.2147, 0.5896, 0.8664], ["O", "2i", 0.2141, 0.7716, 0.5651], ["O", "2i", 0.2348, 0.0752, 0.6279], ["O", "2i", 0.2645, 0.9142, 0.8769], ["O", "2i", 0.2713, 0.3558, 0.1137], ["O", "2i", 0.2993, 0.4027, 0.6045], ["O", "2i", 0.3293, 0.2202, 0.9045], ["O", "2i", 0.4251, 0.9567, 0.3155], ["O", "2i", 0.4238, 0.6322, 0.0982], ["O", "2i", 0.4648, 0.2918, 0.3268]], "relaxed_in": "r²SCAN", "starting_structure": "a calculated one from the Materials Project"}, "ground_state": {"method": "r²SCAN", "program": "dft", "energy_above_hull_meV_per_atom": 0, "band_gap_eV": 1.97, "magnetic_order": "ferromagnetic", "kind_of_order_is_decided_in_this_method": false}, "notes_on_the_results": {"notes": ["Both edges belong to the minority spin.", "The remaining notes are on the crystal's structure and ground state.", "Learned potentials relaxed some other structures of this formula and put them higher, and DFT didn't calculate them, so one may still be lower.", "The magnetic order is undecided, since the lowest states are too close to rank with confidence. The spins lie 7.4 Å or more apart and hardly couple, so they would be paramagnetic at all but the lowest temperatures."]}, "run_times": {"this_property": ["HSE06 single point with band energies (55 atoms, 18 k-points, bands at 7 k-points, spin-polarised): 93 s on 16 vCPUs (AMD EPYC)."]}}